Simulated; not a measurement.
{"formula": "LaPdSiN", "space_group": "P4/nmm", "property": "surface energy and work function", "of": {"face": "(0 0 1)", "termination": "N, with La at 0.18 Å beneath it as cut"}, "method": {"name": "r²SCAN on a slab", "program": "dft", "known_error": "In our r²SCAN tests, work functions were 0.2 eV too low on average and up to 0.7 (37 faces of 16 crystals), and five elements' mean surface energies within 21% of measurement; compounds' are untested."}, "notes": ["The surface stress is rough: in our test on one face of a metal, it went from 0.8 to 1.9 N/m with the mesh and the thickness.", "The cut breaks 25.5 La–La (3.83 Å) and 12.7 La–N (2.43 Å) bonds per nm², for the two new faces together.", "The slab is bare and stoichiometric. A learned potential (PET-OMat) chose its cut and starting positions, from which r²SCAN relaxed it. A reconstruction may have been missed, and no other thickness was tried."], "structure": {"origin_choice": 2, "cell": {"a": 3.962, "c": 8.529}, "sites": [["La", "2c", 0.25, 0.25, 0.3468], ["Pd", "2a", 0.75, 0.25, 0], ["Si", "2c", 0.25, 0.25, 0.8361], ["N", "2c", 0.25, 0.25, 0.6316]], "relaxed_in": "r²SCAN", "starting_structure": "a calculated one from the Alexandria database", "slab": {"atoms": 16, "thickness_A": 17.1, "surface_cell": {"a": 3.96, "b": 3.96, "gamma": 90.0}}}, "values": {"surface_energy_J_per_m2": 1.24, "work_function_eV": 2.11, "tensile_surface_stress_averaged_over_directions_N_per_m": 2.7, "outer_atoms_move_out_from_slab_middle_A": {"N": -0.02}}, "ground_state": {"method": "r²SCAN", "program": "dft", "energy_above_hull_meV_per_atom": 0, "magnetic_order": "none"}, "run_times": {"this_property": ["The learned potential PET-OMat, first guess at the structure, which DFT may not use (8 atoms): 10 s on 4 vCPUs (AMD EPYC).", "The learned potential PET-OMat, screening and relaxations of candidate slabs, 3 runs (at most 112 atoms): from 25 s (1 face) to 4.8 min (13 faces) on 16 vCPUs (AMD EPYC), summing to 5.9 min.", "r²SCAN relaxation in a fixed cell, 3 runs (cell with vacuum): from 15 s (16 atoms, 100 k-points, 4 steps) to 53 s (32 atoms, 28 k-points, 6 steps) on 16 vCPUs (AMD EPYC), summing to 1.7 min.", "r²SCAN single point, 2 runs (cell with vacuum): 25 s (24 atoms, 98 k-points) and 58 s (32 atoms, 60 k-points) on 16 vCPUs (AMD EPYC).", "r²SCAN single point, 4 runs: from 22 s (8 atoms, 1,568 k-points) to 86 s (8 atoms, 1,500 k-points) on 4 vCPUs (AMD EPYC), summing to 2.9 min.", "Together these used 2.6 vCPU-hours.", "These runs were for 3 cuts of its faces together."]}}